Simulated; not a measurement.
{"formula": "V2O5", "space_group": "Pmmn", "property": "refractive index and optical absorption", "method": {"name": "r²SCAN+rVV10 by independent particles, moved to HSE06's gap, without excitons, local fields, phonons or spin–orbit coupling", "program": "dft", "known_error": "In our tests on 54 crystals with direct gaps over 1.2 eV, it missed the refractive index measured below the gap by 3% on average, while Abbe numbers were about a quarter too high, and absorption near the edge was often only half the measured."}, "notes": ["The onsets share the error of HSE06's gap. In our tests on 25 oxides of early transition metals to which it gave 2 to 4 eV, HSE06 missed the measured gap, mostly an edge of absorption, by 0.4 eV on average, and was usually too wide.", "Coordinates of k are in the reciprocal axes of the conventional cell.", "The remaining notes are on the crystal's structure and ground state.", "A real form can lie above another if it is made at high pressure or temperature. DFT can also misrank two forms, as r²SCAN puts rutile above anatase, and hcp Co above bcc.", "In our tests on thirteen oxides of pentavalent V, the gap in r²SCAN was from 13% narrower than the measured one to 30% wider, and more often wider."], "caution": "The crystal's structure or ground state is in some doubt; see the notes after the results.", "values": {"refractive_index_at_long_wavelengths": 2.27, "electronic_permittivity": 5.13, "refractive_index_at_589_nm": 2.37, "refractive_index_at_589_nm_by_polarisation": {"along a": 2.32, "along b": 2.42, "along c": 2.38}, "birefringence_at_long_wavelengths": 0.087, "birefringence_at_589_nm": 0.105, "abbe_number": 16, "onset_of_direct_absorption_at_1_per_μm_eV": 3.8, "onset_above_band_gap_eV": 0.53, "onset_of_direct_absorption_at_10_per_μm_eV": 3.92, "direct_absorption_at_589_nm_per_μm": 0, "efficiency_of_an_ideal_solar_cell_0.5_μm_thick_by_direct_absorption_percent": 0.3}, "measured": ["The measured optical gap is 2.35 eV, at an unstated temperature, from Tauc plots of absorption spectra, on a single crystal, taken here to be of the form with space group Pmmn (quoted by Gorelov et al., arXiv:2204.13580, 2022).", "A measured optical gap includes the effect of vibrations, which usually narrow it, by as much as 1 eV in the widest gaps. The exciton's binding lowers it too, and only some calculations include that. It can lie above a calculated one where the gap is indirect or forbidden, or where it is read from a Tauc plot, which depends on the kind of transition that is assumed.", "Measured: electronic permittivity 4.", "Measured: refractive index 2.42."], "structure": {"origin_choice": 2, "cell": {"a": 3.535, "b": 11.563, "c": 4.222}, "sites": [["V", "4e", 0.25, 0.1018, 0.1119], ["O", "2a", 0.25, 0.25, 1.0065], ["O", "4e", 0.25, 0.1032, 0.4853], ["O", "4e", 0.25, 0.5687, 0.9962]], "relaxed_in": "r²SCAN+rVV10", "starting_structure": "a measured one from the Crystallography Open Database"}, "ground_state": {"method": "r²SCAN+rVV10", "program": "dft", "energy_above_hull_meV_per_atom": 13, "magnetic_order": "none"}, "notes_on_the_results": {"notes": ["Every transition is moved up by 1.26 eV, which makes the least direct gap 3.63 eV, as in HSE06. The band gap in HSE06 is 3.26 eV, and without phonons nothing is absorbed between the two.", "The transition across r²SCAN+rVV10's least direct gap, at the zone-boundary point k = (0, 0, 0.5), is forbidden or nearly so: its Kane energy 2|p|²/m is under 0.01 eV. The first transition at that point whose mean Kane energy is 1 eV or more lies 1.96 eV higher.", "The polarisations' onsets lie close together: their spread, from where one reaches 1 per μm to where all do, is 0.08 eV.", "Up to 11 eV, the mean ε₂, smoothed, has peaks of 6.8 at 4.2 eV, 9.8 at 5.6 eV and 6.7 at 8.2 eV.", "The remaining notes are on the crystal's structure and ground state.", "The crystal lies 13 meV per atom above another structure of this formula, one from our own calculations in space group P4/n."]}, "run_times": {"this_property": ["HSE06 single point with band energies (14 atoms, 64 k-points, bands at 3 k-points): 39 s on 16 vCPUs (AMD EPYC).", "r²SCAN+rVV10 single point with independent-particle optics, 2 runs (14 atoms, 100 k-points): 15 s (1 k-point for the optics, 40 empty bands) and 10 min (60 empty bands) on 4 vCPUs.", "Together these used 52 vCPU-minutes."]}}